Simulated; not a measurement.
{"formula": "Ba2CdZnAs2F2", "space_group": "P-4m2", "property": "spin–orbit splittings at the band edges", "method": {"name": "r²SCAN with spin–orbit coupling", "program": "dft", "known_error": "In our tests on 11 semiconductors with no atom heavier than tellurium, r²SCAN's split-off energies were typically 5% under the measured ones (in Carrier and Wei, arXiv:cond-mat/0403409), while its gaps are usually too narrow, and its spin splittings have had only one test against measurement (Sakano et al., arXiv:1205.3005)."}, "notes": ["The bands, and so the gap, were made self-consistent with spin–orbit coupling, with no atom moved."], "values": {"r²SCAN_gap_without_the_coupling_eV": 0.91, "r²SCAN_gap_with_the_coupling_eV": 0.82, "valence_top_at": "Γ", "conduction_bottom_at": "Γ", "valence_spin_splitting_meV": 0, "valence_spin_splitting_coefficient_α_eV_Å": "under 0.05", "conduction_spin_splitting_meV": 0, "conduction_spin_splitting_coefficient_α_eV_Å": 0.06}, "structure": {"cell": {"a": 4.337, "c": 9.582}, "sites": [["Ba", "2g", 0, 0.5, 0.342], ["Cd", "1a", 0, 0, 0], ["Zn", "1b", 0.5, 0.5, 0], ["As", "2g", 0, 0.5, 0.8336], ["F", "1c", 0.5, 0.5, 0.5], ["F", "1d", 0, 0, 0.5]], "relaxed_in": "r²SCAN", "starting_structure": "a calculated one from the Open Quantum Materials Database"}, "ground_state": {"method": "r²SCAN", "program": "dft", "energy_above_hull_meV_per_atom": 18, "magnetic_order": "none"}, "notes_on_the_results": {"notes": ["Without the coupling, neither edge is a threefold level that lies clear of the other bands, so no split-off energy is given.", "Spins at the valence edge: the band's two branches lie within 1 meV of each other. Near Γ they have no splitting that is linear in k, or one with a coefficient under 0.05 eV Å. The fit gives about 0.008, which is too small to be resolved here.", "Spins at the conduction edge: the band's two branches lie within 1 meV of each other. Near Γ they part by 2αk, with a linear coefficient α of 0.06 eV Å across [0 0 1] and next to nothing along it. The spins turn the opposite way to k as k goes round the point, in Dresselhaus's pattern. Their component along any one axis makes up at most 50% of their squared length, with each direction of k weighted by its splitting squared. Rashba's pattern makes up 0% of the spins' squared length, with the same weights.", "The remaining notes are on the crystal's structure and ground state.", "At its size, the gap in r²SCAN is typically 20 to 40% too narrow, by our tests, and can be under half the real one."]}, "run_times": {"this_property": ["r²SCAN+SOC single point with band energies (8 atoms, 72 k-points, with a search for the band edges over many further k-points): 40 s on 16 vCPUs (Intel Xeon)."]}}